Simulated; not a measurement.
{"formula": "Zr2NiAl", "space_group": "P-1", "property": "optical response and colour of a metal", "method": {"name": "r²SCAN", "program": "dft", "known_error": "In our tests on 21 metals, its reflectance near 633 nm missed the measured one by 4 percentage points in the median, but by 19 to 28 in copper, TiN and AuAl₂, and in an earlier test by 38 in VN."}, "notes": ["The spectrum is that of independent particles, without local fields or spin–orbit coupling. The free electrons' damping isn't calculated, but taken as 0.1 eV. The transitions between bands are smeared by 0.1 eV, and their lifetimes, which would smooth peaks and dips, are left out.", "A reflectance is a flat surface's at normal incidence, and the colour is that of its mirror reflection in daylight. They and ε are means over polarisations. The film is free-standing and has that mean ε, and the sunlight is AM1.5G. The sphere is far smaller than the wavelength, and a value for a range is a mean over photon energy.", "The lowest plasmon is taken as the first energy at which ε₁ rises through zero with an ε₂ under 2, or under 5 if that zero is sharp. The strongest peak of energy loss can lie far higher. Over 8 eV ε₁ often grazes zero, so the plasmon can be many eV wide, and another zero could have counted. Its energy hasn't been tested against measurement."], "values": {"unscreened_plasma_energy_of_free_electrons_eV": 2.68, "least_unscreened_plasma_energy_over_polarisations_eV": 2.26, "polarisation_of_plasmon_and_onset": "in the direction in which the crystal conducts best", "lowest_plasmon_eV": 16.29, "interband_onset_eV": null, "reflectance_percent": {"450 nm": 50, "550 nm": 53, "633 nm": 58, "650 nm": 58}, "permittivity_at_633_nm": {"ε1": -3.6, "ε2": 20}, "interband_ε2": {"0.5 eV": 92, "0.75 eV": 63, "1 eV": 45, "1.25 eV": 33, "1.5 eV": 27, "2 eV": 20, "3 eV": 15, "5 eV": 7.3}, "plasmonic_quality_−ε1/ε2_at_633_nm": 0.18, "colour_CIELAB": {"L*": 78, "a*": 2, "b*": 4, "C*": 4}, "sunlight_absorbed_by_an_opaque_piece_percent": 40, "daylight_through_a_10_nm_film_percent": 25, "width_of_hyperbolic_range_eV": 0.0, "absorption_of_a_small_sphere_in_water_um2_per_um3": {"400 to 700 nm": 16, "700 to 1350 nm": 4.7}, "mean_interband_ε2_from_800_to_2500_nm": 49}, "structure": {"cell": {"a": 5.036, "b": 5.514, "c": 5.564, "alpha": 106.09, "beta": 91.28, "gamma": 104.34}, "sites": [["Zr", "2i", 0.1509, 0.1232, 0.2696], ["Zr", "2i", 0.251, 0.5229, 0.8566], ["Ni", "2i", 0.3792, 0.0502, 0.8235], ["Al", "2i", 0.308, 0.7086, 0.412]], "relaxed_in": "r²SCAN", "starting_structure": "a calculated one from the Alexandria database"}, "ground_state": {"method": "r²SCAN", "program": "dft", "energy_above_hull_meV_per_atom": 56, "magnetic_order": "none"}, "notes_on_the_results": {"notes": ["The free electrons' plasma energy is 2.68 eV (3.1 nearly perpendicular to the bc plane, 2.6 at 13° from b and 2.3 at 4° from c). The plasmon is given for light polarised in the direction in which the crystal conducts best. With the transitions between bands, the lowest plasmon lies at 16.29 eV, where that polarisation's ε₁ rises through zero and ε₂, with the free electrons' part, is 0.44.", "For light polarised in the direction in which the crystal conducts best, the ε₂ of the transitions between bands is already over 1 at 0.3 eV, the lowest energy that is looked at, so no onset is given. A clear window, in which it stays under 1 just above the plasmon, is looked for only where the plasmon lies under 5 eV.", "At 633 nm, depending on the polarisation, the reflectance runs from 55 to 60%, a contrast of 5 points.", "The absorption of a small sphere of it in water has no strong, clear peak between 0.5 and 5 eV, but rises to 69 μm² per μm³ by 5 eV. The sphere's plasmon needs ε₁ near −3.5 and a small ε₂.", "From 5.29 eV to 6.87 eV, ε₁ is negative for one polarisation and positive for another, and that is the widest of several such stretches. But to count as hyperbolic it has to be larger in size than ε₂ in both, and no such range is 0.05 eV wide. Within that stretch it comes nearest at 6.00 eV, where ε is −2.2 + 6.6i at 26° from a and 0.74 + 6.3i at 16° from b."]}, "run_times": {"this_property": ["r²SCAN single point with independent-particle optics (8 atoms, 432 k-points, 119 bands, k·p interpolation between the k-points): 54 s on 16 vCPUs (AMD EPYC)."]}}